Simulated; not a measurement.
{"formula": "CaNb2O3(PO4)2", "space_group": "C2/c", "property": "surface energy and band edges", "of": {"face": "(0 1 0)", "termination": "2 O, with 2 O at 1.01 Å beneath it as cut"}, "method": {"name": "r²SCAN on a slab, with HSE06 for the band edges that are marked so", "program": "dft", "known_error": "In our tests on ten faces, ionisation energies were on average 0.4 eV off in HSE06 and 0.8 in r²SCAN, and up to 1.1 and 1.7 too low (MgO), and seven faces' affinities 0.3 and 0.4 eV off on average, and up to 0.9 and 1.2; the surface energy is untested."}, "notes": ["The band edges are the crystal's own, and leave out the face's states in the gap.", "The cut isn't flat, but goes round some atoms.", "The cut breaks 5.1 Ca–O (2.37 Å) and 5.1 Nb–O (1.92 Å) bonds per nm², for the two new faces together.", "The slab is bare and stoichiometric. A learned potential (PET-OMat) chose its cut and starting positions, from which r²SCAN relaxed it, with its middle held. A reconstruction may have been missed.", "The remaining notes are on the crystal's structure and ground state.", "In a wide-gap oxide of Ti, V, Nb, Ta, Mo or W, the gap in r²SCAN is typically 0 to 15% below the measured edge of absorption, by our tests."], "structure": {"cell": {"a": 14.952, "b": 10.811, "c": 5.231, "beta": 93.72}, "sites": [["Ca", "4e", 0, 0.106, 0.25], ["Nb", "8f", 0.1246, 0.3804, 0.2377], ["P", "8f", 0.1476, 0.1671, 0.7452], ["O", "4e", 0, 0.3327, 0.25], ["O", "8f", 0.0842, 0.0689, 0.6342], ["O", "8f", 0.1117, 0.4751, 0.9267], ["O", "8f", 0.1191, 0.2141, 0.006], ["O", "8f", 0.1495, 0.2752, 0.5526], ["O", "8f", 0.2439, 0.1155, 0.7862]], "relaxed_in": "r²SCAN", "starting_structure": "a calculated one from the Materials Project", "slab": {"atoms": 96, "thickness_A": 16.2, "surface_cell": {"a": 5.23, "b": 14.95, "gamma": 86.3}}}, "values": {"surface_energy_J_per_m2": 0.82, "ionisation_energy_eV": 8.56, "electron_affinity_eV": 5.45, "ionisation_energy_hse06_eV": 9.4, "electron_affinity_hse06_eV": 5.25, "gap_at_face_eV": 2.89, "filled_surface_states_above_valence_top_eV": 0.23, "tensile_surface_stress_averaged_over_directions_N_per_m": -0.3, "outer_atoms_move_out_from_slab_middle_A": {"O": -0.06}}, "ground_state": {"method": "r²SCAN", "program": "dft", "energy_above_hull_meV_per_atom": 0, "magnetic_order": "none"}, "run_times": {"this_property": ["The learned potential PET-OMat, first guess at the structure, which DFT may not use (32 atoms): 10 s on 4 vCPUs (AMD EPYC).", "The learned potential PET-OMat, screening and relaxations of candidate slabs, 4 runs (at most 128 atoms): from 5.8 min (1 face) to 25 min (13 faces) on 16 vCPUs (AMD EPYC), summing to 47 min.", "r²SCAN relaxation in a fixed cell, 6 runs (8 k-points, cell with vacuum): from 33 s (64 atoms, 8 steps) to 1.7 min (96 atoms, 12 steps) on 16 vCPUs (AMD EPYC), summing to 5.9 min.", "r²SCAN single point, 9 runs: from 10 s (64 atoms, 3 k-points, cell with vacuum) to 56 s (96 atoms, 12 k-points, cell with vacuum) on 16 vCPUs (AMD EPYC), summing to 4.0 min.", "r²SCAN single point, 2 runs (32 atoms): 17 s (32 k-points) and 17 s (36 k-points) on 4 vCPUs (AMD EPYC).", "r²SCAN single point with band energies, 3 runs (96 atoms, bands at 22 k-points, cell with vacuum): from 82 s (8 k-points) to 1.7 min (12 k-points) on 16 vCPUs (AMD EPYC), summing to 4.7 min.", "r²SCAN single point with band energies, 2 runs (32 atoms, bands at 1 k-point): 15 s (12 k-points) and 19 s (16 k-points) on 4 vCPUs (AMD EPYC).", "HSE06 single point with band energies (32 atoms, 12 k-points, bands at 2 k-points): 26 s on 16 vCPUs (AMD EPYC).", "HSE06 single point, 2 runs (64 atoms, cell with vacuum): 55 s (3 k-points) and 1.7 min (6 k-points) on 16 vCPUs (AMD EPYC).", "Together these used 17 vCPU-hours.", "These runs were for 3 cuts of its faces together."]}}